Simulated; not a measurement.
{"formula": "MnIn(BF4)F2", "space_group": "C2", "property": "surface energy and band edges", "of": {"face": "(1 1 -1)", "terminations": ["2 F, with MnF at 0.12 Å beneath it as cut", "2 F, with BF at 0.62 Å beneath it as cut"]}, "method": {"name": "r²SCAN+U (U = 1.7 eV on Mn) on a slab", "program": "dft"}, "notes": ["The cut breaks 2.6 Mn–F (2.24 Å) bonds per nm², for the two new faces together.", "The slab's two sides differ, so its energy and stress are their means, and any pair of numbers is in the order of the terminations.", "With a U, the d or f electrons at a face may have several states, and no other was sought.", "The slab is bare and stoichiometric. A learned potential (PET-OMat) chose its cut.", "The remaining notes are on the crystal's structure and ground state.", "In our tests on five chlorides and bromides, the gap in r²SCAN with a U was up to 1.5 eV too narrow. We have tested no fluoride, whose gap may be several eV too narrow.", "r²SCAN+U can choose the wrong magnetic order, or give one to a crystal that really has none."], "caution": "Some of these results are doubtful; see the notes after them.", "structure": {"cell": {"a": 5.193, "b": 9.758, "c": 6.492, "beta": 103.93}, "sites": [["Mn", "2a", 0, 0, 0], ["In", "2b", 0, 0.6518, 0.5], ["B", "2a", 0, 0.3004, 0], ["F", "4c", 0.1141, 0.214, 0.8731], ["F", "4c", 0.1992, 0.3829, 0.1244], ["F", "4c", 0.2428, 0.4958, 0.7261]], "relaxed_in": "r²SCAN+U (U = 1.7 eV on Mn)", "starting_structure": "a calculated one from the Alexandria database", "slab": {"atoms": 45, "thickness_A": 20.4, "surface_cell": {"a": 5.53, "b": 7.27, "gamma": 103.6}}}, "values": {"mean_surface_energy_J_per_m2": null, "ionisation_energy_eV": null, "electron_affinity_eV": null}, "ground_state": {"method": "r²SCAN+U", "program": "dft", "energy_above_hull_meV_per_atom": 120, "magnetic_order": "ferromagnetic", "kind_of_order_is_decided_in_this_method": false}, "notes_on_the_results": {"notes": ["As cut, the slab has an electric field inside, from a polar cut or from charge that passes between its sides, and it wasn't relaxed. Another termination of this face needn't have one. Such a field tilts a slab's levels, and makes its energy depend on its thickness. So its figures are unreliable, and none is given as a value.", "The remaining notes are on the crystal's structure and ground state.", "The magnetic order is undecided, since the lowest states are too close to rank with confidence.", "The gap depends on the order: in r²SCAN+U and on the same k-points, another state, with opposed spins and no net moment, has a gap that is 0.08 eV wider."], "on_the_method": {"known_error": "None applies, since it gives no value."}}, "run_times": {"this_property": ["The learned potential PET-OMat, first guess at the structure, which DFT may not use (9 atoms): 9 s on 4 vCPUs (AMD EPYC).", "The learned potential PET-OMat, screening and relaxations of candidate slabs, 5 runs (at most 96 atoms): from 1.7 min (1 face) to 6.8 min (13 faces) on 16 vCPUs (AMD EPYC), summing to 14 min.", "r²SCAN+U single point, 18 runs (spin-polarised): from 12 s (18 atoms, 48 k-points) to 63 min (108 atoms, 30 k-points, cell with vacuum) on 16 vCPUs, summing to 2.6 h.", "r²SCAN+U single point, 3 runs (9 atoms, spin-polarised): from 28 s (108 k-points) to 31 s (72 k-points) on 4 vCPUs (Intel Xeon), summing to 89 s.", "r²SCAN+U relaxation in a fixed cell, 2 runs (8 k-points, spin-polarised, cell with vacuum): 74 s (36 atoms, 7 steps) and 5.0 min (54 atoms, 12 steps) on 16 vCPUs (Intel Xeon).", "r²SCAN+U single point with band energies (54 atoms, 12 k-points, bands at 18 k-points, spin-polarised, cell with vacuum): 2.2 min on 16 vCPUs (Intel Xeon).", "r²SCAN+U single point with band energies, 2 runs (9 atoms, bands at 1 k-point, spin-polarised): 18 s (36 k-points) and 19 s (48 k-points) on 4 vCPUs (Intel Xeon).", "HSE06 single point with band energies (9 atoms, 36 k-points, bands at 2 k-points, spin-polarised): 39 s on 16 vCPUs (Intel Xeon).", "Together these used 48 vCPU-hours.", "These runs were for 6 cuts of its faces together."]}}